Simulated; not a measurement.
{"formula": "CaPd2CuAs", "space_group": "P4/nmm", "property": "relaxed structure and formation energy", "method": {"name": "r²SCAN", "program": "dft", "known_error": "On compounds other than oxides and halides in our tests, it missed measured formation enthalpies by 0.06 eV per atom and volumes by 1.6% on average. Its competing phases and elements may have used any of our builds. Put on one zero, their energies agreed within 0.13 meV per atom in nine of ten, but about one magnetic run in fifty ended in another state."}, "notes": ["A learned potential took the relaxation's first steps, and DFT finished it. No distortion of lower symmetry was looked for, except any that an order of spins or orbitals brings, so the crystal may be unstable against one.", "The hull is built from a list of measured and predicted phases of these elements, in the same method. Most of those were relaxed by a learned potential and then loosely by DFT, which in a few left the potential's cell as it was.", "In our tests the cohesive energies of 22 transition metals missed by 0.4 eV per atom on average, and a compound carries its elements' errors in proportion.", "The states at the Fermi level are averaged over about 0.1 eV.", "Our list of phases has no other structure of this formula, so none was compared."], "structure": {"origin_choice": 2, "cell": {"a": 5.85, "c": 5.212}, "sites": [["Ca", "2a", 0.75, 0.25, 0], ["Pd", "4e", 0, 0, 0.5], ["Cu", "2c", 0.25, 0.25, 0.2047], ["As", "2c", 0.25, 0.25, 0.766]], "relaxed_in": "r²SCAN", "before_relaxation": {"source": "a calculated one, made by putting other elements into a structure from the Materials Project or the Crystallography Open Database and relaxing it with the learned potential PET-OMat", "space_group": "P4/nmm", "origin_choice": 2, "cell": {"a": 5.85, "c": 5.307}, "sites": [["Ca", "2a", 0.75, 0.25, 0], ["Pd", "4e", 0, 0, 0.5], ["Cu", "2c", 0.25, 0.25, 0.2026], ["As", "2c", 0.25, 0.25, 0.7679]]}}, "values": {"formation_energy_eV_per_atom": -0.666, "energy_above_hull_meV_per_atom": 34, "cohesive_energy_eV_per_atom": 4.08, "band_gap_eV": 0.0, "states_at_fermi_level_per_eV_per_atom": 0.3, "unenhanced_sommerfeld_coefficient_mJ_per_K2_per_mol_of_atoms": 0.71, "density_g_per_cm3": 7.29, "volume_Å3_per_atom": 17.83, "magnetic_order": "none", "dimensions_of_bonding": 3, "is_polar": false, "nearest_neighbours_Å": {"Cu–As": 2.29, "Pd–As": 2.49, "Ca–Cu": 3.11}, "neighbours": {"Ca": "4 Cu at 3.11 Å, 4 As at 3.17 Å and 8 Pd at 3.33 Å", "Pd": "2 As at 2.49 Å, 2 Cu at 2.58 Å, 4 Pd at 2.92 Å and 4 Ca at 3.33 Å", "Cu": "1 As at 2.29 Å, 4 Pd at 2.58 Å and 4 Ca at 3.11 Å [1 more As at 2.93 Å]", "As": "1 Cu at 2.29 Å, 4 Pd at 2.49 Å and 4 Ca at 3.17 Å"}, "lowest_mixture_of_other_formulas": [{"formula": "CaPd2As", "space_group": "Pnma", "share_of_atoms": 0.533, "formation_energy_eV_per_atom": -0.866, "structure_is_from": "Alexandria"}, {"formula": "PdCu3", "space_group": "P4/mmm", "share_of_atoms": 0.267, "formation_energy_eV_per_atom": -0.102, "structure_is_from": "the Materials Project"}, {"formula": "CaPdAs", "space_group": "P-6m2", "share_of_atoms": 0.2, "formation_energy_eV_per_atom": -1.058, "structure_is_by_analogy": true}], "energy_above_that_mixture_meV_per_atom": 34}, "notes_on_the_results": {"notes": ["Through its 4 As, Ca shares edges with 4 Ca, and corners with 4 Ca (Ca–As–Ca 135°). That count leaves out Pd and Cu.", "The formation energy is relative to fcc Ca, fcc Pd (ferromagnetic in r²SCAN, unlike the real metal; the moments lower that metal by about 10 meV per Pd atom), fcc Cu and black As (not its usual form).", "No lower state came from starting with parallel spins."]}, "run_times": {"relaxation_and_ground_state": ["r²SCAN single point, 5 runs (10 atoms): from 9 s (48 k-points, spin-polarised) to 23 s (490 k-points) on 4 vCPUs (Intel Xeon), summing to 84 s.", "r²SCAN relaxation (10 atoms, 250 k-points, 4 steps): 4 s on 16 vCPUs (AMD EPYC).", "r²SCAN single point with band energies (10 atoms, 250 k-points, bands at 138 k-points): 10 s on 16 vCPUs (Intel Xeon).", "Together these used 9.3 vCPU-minutes."]}}